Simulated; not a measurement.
{"formula": "C13H12AgN3O3", "space_group": "P-1", "property": "Bader charges", "method": {"name": "r²SCAN+rVV10, with Bader's analysis of the density", "program": "our DFT code", "known_error": "In our tests on over 100 crystals, our DFT code's and VASP's mean charges of an element differed by 0.01 e in the median, and by about 0.3 e at most, in perchlorates, where our DFT code's match a calculation with all the electrons."}, "notes": ["Sites are numbered by element in the order of the structure's list, and are given only where an element's atoms differ by 0.05 e or more.", "A Bader charge is not an oxidation state: in a salt it's usually smaller, and in an alloy it also counts how the atoms share the space.", "Our own script averages the atoms' charges, and gives any maximum of the density on a bond between two like atoms of a non-metal or metalloid to those atoms.", "The remaining notes are on the crystal's structure and ground state.", "r²SCAN+rVV10 puts Cu's and Ag's filled d levels too high, so such a compound's gap is typically 0.6 to 1.1 eV too narrow, and can close."], "structure": {"cell": {"a": 7.065, "b": 8.597, "c": 10.981, "alpha": 102.43, "beta": 93.87, "gamma": 109.19}, "sites": [["Ag", "2i", 0.1052, 0.1927, 0.4174], ["C", "2i", 0.0716, 0.3582, 0.6936], ["C", "2i", 0.1011, 0.4783, 0.8064], ["C", "2i", 0.2097, 0.649, 0.8142], ["C", "2i", 0.2283, 0.0684, 0.1454], ["C", "2i", 0.2323, 0.7766, 0.9362], ["C", "2i", 0.2609, 0.0747, 0.0217], ["C", "2i", 0.2567, 0.5619, 0.5998], ["C", "2i", 0.2606, 0.3517, 0.1989], ["C", "2i", 0.2894, 0.6906, 0.7081], ["C", "2i", 0.2945, 0.2295, 0.9892], ["C", "2i", 0.3027, 0.0646, 0.6157], ["C", "2i", 0.2953, 0.3698, 0.079], ["C", "2i", 0.5066, 0.2058, 0.6575], ["O", "2i", 0.2003, 0.0179, 0.7009], ["O", "2i", 0.227, 0.734, 0.0363], ["O", "2i", 0.2397, 1.0027, 0.5], ["N", "2i", 0.1481, 0.3985, 0.5911], ["N", "2i", 0.2271, 0.2047, 0.231], ["N", "2i", 0.2546, 0.936, 0.9259], ["H", "2i", 0.0165, 0.7751, 0.3179], ["H", "2i", 0.0343, 0.44, 0.886], ["H", "2i", 0.2007, 0.952, 0.1751], ["H", "2i", 0.2482, 0.9585, 0.8372], ["H", "2i", 0.2558, 0.4572, 0.2714], ["H", "2i", 0.3194, 0.591, 0.5165], ["H", "2i", 0.3159, 0.2354, 0.8932], ["H", "2i", 0.3179, 0.4909, 0.0567], ["H", "2i", 0.3785, 0.8196, 0.7079], ["H", "2i", 0.3869, 0.8173, 0.4051], ["H", "2i", 0.4325, 0.7794, 0.245], ["H", "2i", 0.4831, 0.3233, 0.6506]], "relaxed_in": "r²SCAN+rVV10", "starting_structure": "a measured one from the Crystallography Open Database"}, "values": {"mean_charges_e": {"Ag": 0.65, "C": 0.43, "O": -1.26, "N": -1.32, "H": 0.12}, "charges_of_unlike_sites_e": {"C1": 0.52, "C2": -0.03, "C3": -0.04, "C4": 0.57, "C5": 1.53, "C6": 0.4, "C7": 0.55, "C8": 0.54, "C9": -0.01, "C10": -0.02, "C11": 1.7, "C12": -0.03, "C13": -0.07, "N1": -1.29, "N2": -1.3, "N3": -1.36, "H1": 0.12, "H2": 0.13, "H3": 0.12, "H4": 0.53, "H5": 0.06, "H6": 0.07, "H7": 0.11, "H8": 0.11, "H9": 0.1, "H10": 0.08, "H11": 0.04, "H12": 0.02}, "mean_basin_volumes_Å3": {"Ag": 22.1, "C": 9.4, "O": 16.1, "N": 13.4, "H": 5.8}}, "ground_state": {"method": "r²SCAN+rVV10", "program": "our DFT code", "energy_above_hull_meV_per_atom": 218, "magnetic_order": "none"}, "run_times": {"this_property": ["Our DFT code, r²SCAN+rVV10 single point with Bader charges (64 atoms, 72 k-points): 46 s on 16 vCPUs (AMD EPYC)."]}}